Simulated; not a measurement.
{"formula": "RbTa(PO4)2", "space_group": "C2/m", "property": "refractive index and optical absorption", "method": {"name": "r²SCAN by independent particles, moved to HSE06's gap, without excitons, local fields, phonons or spin–orbit coupling", "program": "dft", "known_error": "In our tests on 54 crystals with direct gaps over 1.2 eV, it missed the refractive index measured below the gap by 3% on average, while Abbe numbers were about a quarter too high, and absorption near the edge was often only half the measured."}, "notes": ["The onsets share the error of HSE06's gap. In our tests on 35 oxides of early transition metals to which it gave over 4 eV, HSE06's gap was always wider than the measured one, mostly an edge of absorption, by 1.0 eV on average.", "Coordinates of k are in the reciprocal axes of the conventional cell.", "The remaining notes are on the crystal's structure and ground state.", "In a wide-gap oxide of Ti, V, Nb, Ta, Mo or W, the gap in r²SCAN is typically 0 to 15% below the measured edge of absorption, by our tests."], "caution": "Some of these results are doubtful; see the notes after them.", "structure": {"cell": {"a": 8.641, "b": 5.24, "c": 8.418, "beta": 93.38}, "sites": [["Rb", "2a", 0, 0, 0], ["Ta", "2c", 0, 0, 0.5], ["P", "4i", 0.3578, 0, 0.7027], ["O", "4i", 0.2149, 0, 0.5807], ["O", "4i", 0.3182, 0, 0.8708], ["O", "8j", 0.0446, 0.2632, 0.3416]], "relaxed_in": "r²SCAN", "starting_structure": "a calculated one from the Materials Project"}, "values": {"refractive_index_at_long_wavelengths": 1.67, "electronic_permittivity": 2.78, "refractive_index_at_589_nm": 1.69, "refractive_index_at_589_nm_by_polarisation": {"along b": 1.68, "at 34° from c": 1.68, "at 37° from a": 1.71}, "birefringence_at_long_wavelengths": 0.023, "birefringence_at_589_nm": 0.026, "abbe_number": 37, "onset_of_direct_absorption_at_1_per_μm_eV": 5.26, "onset_above_band_gap_eV": 0.18, "onset_of_direct_absorption_at_10_per_μm_eV": 5.46, "direct_absorption_at_589_nm_per_μm": 0, "efficiency_of_an_ideal_solar_cell_0.5_μm_thick_by_direct_absorption_percent": 0.0}, "ground_state": {"method": "r²SCAN", "program": "dft", "energy_above_hull_meV_per_atom": 0, "magnetic_order": "none"}, "notes_on_the_results": {"notes": ["Every transition is moved up by 1.14 eV, which makes the least direct gap 5.20 eV, as in HSE06. The band gap in HSE06 is 5.09 eV, and without phonons nothing is absorbed between the two.", "The transition across r²SCAN's least direct gap, at the zone-boundary point k = (1, 0, 0), is forbidden or nearly so: its Kane energy 2|p|²/m is under 0.01 eV. The first transition at that point whose mean Kane energy is 1 eV or more lies 1.04 eV higher.", "Some polarisation reaches 1 per μm at 5.23 eV, and at 5.34 eV all of them do, a spread of 0.11 eV. The first polarisation lies along b and the last at 36° from c, 90° apart.", "Up to 12 eV, the mean ε₂, smoothed, has peaks of 2.6 at 6.2 eV, 1.9 at 7.2 eV, 0.91 at 8.9 eV and 2.3 at 11.3 eV.", "Spin–orbit coupling, which is left out, narrows the least direct gap by 0.06 eV, and may move the onsets by as much."]}, "run_times": {"this_property": ["HSE06 single point with band energies (12 atoms, 30 k-points, bands at 5 k-points): 18 s on 16 vCPUs (AMD EPYC).", "r²SCAN single point with independent-particle optics, 2 runs (12 atoms, 96 k-points): 12 s (1 k-point for the optics, 28 empty bands) and 3.2 min (45 empty bands) on 4 vCPUs (AMD EPYC).", "Together these used 19 vCPU-minutes."]}}